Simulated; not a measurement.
{"formula": "GdAg2", "space_group": "I4/mmm", "property": "relaxed structure and ground state", "method": {"name": "r²SCAN+D3", "program": "dft", "in_general": "The crystal is relaxed with density functional theory in a plane-wave PAW code, using r²SCAN+D3, with spin. That is r²SCAN, a meta-GGA functional, with the D3(BJ) correction for dispersion forces. DFT starts from a learned potential's guess (PET-MAD or PET-OMat) where that lies near the starting structure, and from the starting structure too where the guess goes far. A few collinear magnetic orders are tried wherever a moment survives, and the relaxation keeps the starting symmetry unless such an order lowers it. All this is at 0 K, for perfectly ordered crystals, without zero-point energy, spin–orbit coupling or a Hubbard U. D3 adds an attraction between pairs of atoms, whose strength goes by their elements and their numbers of neighbours. It is used with Becke–Johnson damping and without its three-body term. D4 has one, but its pair terms differ too, since they depend on charges and have other fitted numbers. In the binding between layers, chains or molecules, that difference outweighed the triples in about half of 38 crystals that we compared. For some elements the pairs' strength can change abruptly with the number of neighbours, which put steps of up to 75 meV per atom in the energies of their measured crystals as we scaled the cells. Such steps turned up with Cr, Mn, Fe, Co, Ni, Ge, Mo, Tc, Ru, Pd, In, Sn, W, Re, Tl and Pb, though seldom with some of them."}, "structure": {"cell": {"a": 3.71, "c": 9.254}, "sites": [["Gd", "2a", 0, 0, 0], ["Ag", "4e", 0, 0, 0.3275]], "relaxed_in": "r²SCAN+D3", "starting_structure": "a measured one from the Crystallography Open Database", "before_relaxation": {"space_group": "I4/mmm", "cell": {"a": 3.743, "c": 9.352}, "sites": [["Gd", "2a", 0, 0, 0], ["Ag", "4e", 0, 0, 0.327]]}}, "values": {"volume_Å3_per_atom": 21.23, "density_g_per_cm3": 9.72, "formation_energy_eV_per_atom": -0.25, "band_gap_eV": 0.0, "magnetic_order": "antiferromagnetic", "net_spin_moment_μB_per_formula_unit": 0.0, "largest_atomic_spin_moment_μB": 7.14}, "measured": ["Measured at an unlisted temperature: a = 3.743 Å and c = 9.352 Å (Gignoux et al., Journal of Magnetism and Magnetic Materials, 1991; COD 1509804). The relaxed volume is 2.8% smaller. In the measured cell, the relaxed fractional coordinates put every atom within 0.01 Å of its measured place."], "notes_on_the_results": {"notes": ["Relaxed GdAg₂: space group I4/mmm, 3 atoms in the primitive cell, 21.23 Å³ per atom, 9.72 g/cm³", "Neighbours: Gd has 10 Ag (2 at 3.03 and 8 at 3.07 Å) and 4 Gd at 3.71 Å. Ag has 5 Ag (4 at 2.99 and 1 at 3.19 Å) and 5 Gd (1 at 3.03 and 4 at 3.07 Å).", "Formation energy: −0.250 eV per atom, from ferromagnetic hcp Gd (space group P6_3/mmc) and fcc Ag (space group Fm-3m).", "Magnetism: antiferromagnetic, with no net moment. Spins are opposed in all of the Gd–Gd pairs at 3.71 Å and in none at 5.25 Å. The spins form alternating (110) layers, 2.6 Å apart. The moments within atomic spheres, whose radii are about 0.4 of each atom's shortest bond and so grow with it, are Gd ±7.14 μB.", "This is the lowest state found from five collinear starts. On the structure relaxed from parallel spins, rougher runs with fewer k-points give the states these energies in meV per Gd, by the share of Gd–Gd pairs that are opposed: this order (all at 3.70 Å and half at 5.33 Å), −16.9; half at 3.70 Å and half at 5.33 Å, −9.2; half at 3.70 Å and 1/4 at 5.33 Å, −9.1; none at 3.70 Å and all at 5.33 Å, −5.4; parallel, 0. With each relaxed and with the full k-points, this state lies 14.0 meV per Gd below parallel spins.", "Band gap (r²SCAN+D3): none, so it is a metal. The density of states at the Fermi level, averaged over about 0.1 eV, is 0.36 per eV per atom."]}, "run_times": {"this_calculation": ["r²SCAN+D3 single point, 7 runs (spin-polarised): from 4 s (3 atoms, 147 k-points) to 37 s (12 atoms, 128 k-points, light settings) on 4 vCPUs (AMD EPYC), summing to 86 s.", "r²SCAN+D3 single point (6 atoms, 1,944 k-points, spin-polarised): 20 s on 16 vCPUs (Intel Xeon).", "r²SCAN+D3 relaxation (3 atoms, 576 k-points, spin-polarised, 5 steps): 8 s on 4 vCPUs (AMD EPYC).", "r²SCAN+D3 relaxation, 2 runs (spin-polarised): 10 s (3 atoms, 3,888 k-points, 5 steps) and 27 s (6 atoms, 1,944 k-points, 4 steps) on 16 vCPUs (AMD EPYC).", "r²SCAN+D3 single point with band energies (6 atoms, 1,944 k-points, bands at 268 k-points, spin-polarised): 28 s on 16 vCPUs (Intel Xeon).", "s-dftd3, D3 dispersion energies at several volumes (3 atoms): 1 s on 4 vCPUs (Intel Xeon).", "Together these used 29 vCPU-minutes."]}}